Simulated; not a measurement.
{"formula": "Sr3FeMoO7", "space_group": "I4mm", "property": "dielectric response", "method": {"name": "r²SCAN+U (U = 2.5 eV on Fe and 2.7 eV on Mo) finite displacements for the vibrations and the Born charges, by forces and Berry phases, and PBEsol+U (U = 3.5 eV on Fe and 4.38 eV on Mo) perturbation theory for the electronic permittivity, at 0 K, in its magnetic order and averaged over that order's domains", "program": "dft", "known_error": "In our tests on magnetic insulators, nearly all with a U, PBEsol's electronic permittivity on its own structures was typically 17% above the measured one (17 crystals, whose mean errors ran from 5 to 40%), and in CrN, where it stood in as it does here, both permittivities were about 35% above those of one measured film, but no tested crystal had a moment on a 4d or 5d metal."}, "notes": ["The indices and the reflectance, at normal incidence, hold well below the gap and above the vibrations, and the polarisability is by Clausius and Mossotti's relation. A single permittivity is a mean over directions, and the single index and the reflectance follow from the mean electronic permittivity. The principal indices are listed lowest first, and the birefringence is their spread.", "Tensors have x along a and y in the plane of a and b, and a Born tensor is that of the atom at its site's listed position, with a row for each direction of the field. An element's sites are numbered in the structure's order.", "The listed frequencies are harmonic, at Γ and transverse, with each degenerate set given once. Stability away from Γ wasn't calculated.", "The static permittivity is for a cell that keeps its shape, so it leaves out any part from a piezoelectric strain.", "The remaining notes are on the crystal's structure and ground state.", "The gap in r²SCAN+U may be too narrow, but a U on Mo or W can also open a gap in a crystal that is really a metal.", "r²SCAN+U can choose the wrong magnetic order, or give one to a crystal that really has none."], "caution": "Some of these results are doubtful; see the notes after them.", "values": {"static_permittivity": 74.4, "electronic_permittivity": 5.65, "ionic_permittivity": 68.8, "refractive_index": 2.38, "principal_refractive_indices": [2.275, 2.428, 2.428], "birefringence": 0.153, "reflectance_below_the_gap": 0.166, "electronic_polarisability_Å3_per_formula_unit": 23.5, "static_permittivity_tensor": [[103, 0, 0], [0, 103, 0], [0, 0, 17.5]], "electronic_permittivity_tensor": [[5.89, 0, 0], [0, 5.89, 0], [0, 0, 5.17]], "born_charges_e": [{"site": "Sr1", "mean": 2.55, "tensor": [[2.4, 0, 0], [0, 2.4, 0], [0, 0, 2.84]]}, {"site": "Sr2", "mean": 2.51}, {"site": "Sr3", "mean": 2.5, "tensor": [[2.33, 0, 0], [0, 2.33, 0], [0, 0, 2.82]]}, {"site": "Fe", "mean": 3.87, "tensor": [[4.07, 0, 0], [0, 4.07, 0], [0, 0, 3.48]]}, {"site": "Mo", "mean": 7.06, "tensor": [[7.51, 0, 0], [0, 7.51, 0], [0, 0, 6.15]]}, {"site": "O1", "mean": -2.44, "tensor": [[-1.86, 0, 0], [0, -1.86, 0], [0, 0, -3.59]]}, {"site": "O2", "mean": -2.5, "tensor": [[-1.84, 0, 0], [0, -1.84, 0], [0, 0, -3.82]]}, {"site": "O3", "mean": -2.65, "tensor": [[-1.98, 0, 0], [0, -1.98, 0], [0, 0, -3.99]]}, {"site": "O4", "mean": -2.58, "tensor": [[-3.65, 0, 0], [0, -2.12, 0], [0, 0, -1.95]]}, {"site": "O5", "mean": -2.87, "tensor": [[-5.91, 0, 0], [0, -1.46, 0], [0, 0, -1.25]]}], "infrared_active_frequencies_cm-1": [42, 95, 115, 128, 144, 175, 175, 188, 203, 225, 273, 295, 331, 356, 432, 535, 556, 599, 632, 786], "permittivity_that_each_adds": [38.8, 0.01, 20.9, 1.5, 0.02, 0.64, 0.0, 0.01, 0.37, 0.03, 0.04, 2.17, 0.83, 1.69, 0.03, 0.21, 0.41, 0.97, 0.03, 0.05], "other_optical_frequencies_cm-1": [269, 284], "highest_polar_longitudinal_frequency_cm-1": 810}, "structure": {"cell": {"a": 3.968, "c": 20.563}, "sites": [["Sr", "2a", 0, 0, 0], ["Sr", "2a", 0, 0, 0.1684], ["Sr", "2a", 0, 0, 0.3666], ["Fe", "2a", 0, 0, 0.5765], ["Mo", "2a", 0, 0, 0.7786], ["O", "2a", 0, 0, 0.4817], ["O", "2a", 0, 0, 0.6897], ["O", "2a", 0, 0, 0.8737], ["O", "4b", 0, 0.5, 0.0875], ["O", "4b", 0, 0.5, 0.2818]], "relaxed_in": "r²SCAN+U (U = 2.5 eV on Fe and 2.7 eV on Mo)", "starting_structure": "a calculated one from the Materials Project"}, "ground_state": {"method": "r²SCAN+U", "program": "dft", "energy_above_hull_meV_per_atom": 6, "magnetic_order": "antiferromagnetic"}, "notes_on_the_results": {"notes": ["Perturbation theory here doesn't take r²SCAN with spin, so the electronic permittivity is PBEsol+U's, on the same structure. HSE06 gave no electronic permittivity. The response to a field didn't converge with the k-points of our usual mesh, and no finer one was run. So PBEsol stood in for HSE06, with a U of 3.5 eV on Fe and 4.38 eV on Mo. In our tests PBEsol+U's value was 8 to 34% above HSE06's in seven magnets, and 81% in one with a narrow gap, so it doesn't compare well with another crystal's in HSE06.", "Of the 68.8 that the ions add to the mean permittivity, 38.8 comes from the vibration at 42 cm⁻¹ (kinetic energy 42% Sr, 27% Mo and 23% O) and 20.9 from that at 115 cm⁻¹ (63% O and 36% Sr). The polar vibrations' mean frequency, weighted by what each adds and taken over inverse squares, is 54 cm⁻¹.", "The lowest optical vibration's kinetic energy is 42% Sr, 27% Mo and 23% O, and the highest one's 92% O.", "With so narrow a gap the electronic permittivity can be far off.", "Whether it has a gap depends on its magnetic state, since it is a metal in at least one other that was tried.", "For comparison, the crystal was relaxed again and calculated wholly in PBEsol, with a U of 3.5 eV on Fe and 4.38 eV on Mo. Its volume there is 1.4% smaller. Its gap on the k-mesh is then 1.00 eV. That gives a mean electronic permittivity of 5.70 and a static one of 83.6, with the lowest vibration at 38 cm⁻¹. That relaxation, and any run in PBEsol with phonons or Berry phases, count in this record's times, but not in its values.", "A separate calculation in HSE06, on the structure that is given, and free to go on to a finer k-mesh, gave a mean electronic permittivity of 4.80."]}, "run_times": {"this_property": ["r²SCAN+U finite-difference Γ-point phonons with their ground state, 2 runs (24 atoms, spin-polarised): 27 min (64 k-points) and 85 min (280 k-points) on 16 vCPUs (Intel Xeon).", "r²SCAN+U single point with Berry-phase polarisation, 31 runs (24 atoms, 7×7×7 k-mesh, spin-polarised): 60 s to 4.6 min each on 16 vCPUs (Intel Xeon), summing to 74 min.", "HSE06 single point (24 atoms, 32 k-points, spin-polarised): 5.5 min on 16 vCPUs (Intel Xeon).", "HSE06 DFPT permittivity and Born charges with their ground state (24 atoms, 32 k-points, spin-polarised): 45 min on 32 vCPUs (Intel Xeon).", "PBEsol+U single point, 6 runs (24 atoms, spin-polarised): from 10 s (24 k-points, light settings) to 27 s (32 k-points) on 4 vCPUs, summing to 97 s.", "PBEsol+U single point, 2 runs (24 atoms, 128 k-points, spin-polarised): 19 to 23 s each on 16 vCPUs.", "PBEsol+U search for the lowest filling of the orbitals, 3 runs (24 atoms, 15 k-points, spin-polarised, light settings): 10 s to 1.8 min each on 4 vCPUs, summing to 2.4 min.", "PBEsol+U single point with band energies, 4 runs (24 atoms, 128 k-points, spin-polarised): from 29 s (bands at 32 k-points) to 51 s (bands at 80 k-points) on 16 vCPUs, summing to 2.7 min.", "PBEsol+U DFPT permittivity and Born charges with their ground state (24 atoms, 64 k-points, further k-points of its own for the field's response, spin-polarised): 79 s on 16 vCPUs (Intel Xeon).", "PBEsol+U relaxation (24 atoms, 32 k-points, spin-polarised, 7 steps): 17 s on 16 vCPUs (AMD EPYC).", "PBEsol+U DFPT Γ-point phonons, permittivity and Born charges with their ground state (24 atoms, 64 k-points, further k-points of its own for the field's response, spin-polarised): 4.4 min on 16 vCPUs (Intel Xeon).", "PBEsol+U DFPT Γ-point phonons with their ground state (24 atoms, 280 k-points, spin-polarised): 14 min on 16 vCPUs (Intel Xeon).", "Together these used 82 vCPU-hours."]}}